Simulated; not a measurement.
{"formula": "Y2SnAs", "space_group": "R-3m", "property": "Mössbauer parameters", "of": {"nucleus": "119Sn"}, "method": {"name": "r²SCAN+rVV10", "program": "dft", "known_error": "In our tests its isomer shifts missed 27 measured ones by 0.12 mm/s on average, and its splittings were typically a quarter off, and too large for tin(II)."}, "notes": ["The parameters are for atoms at rest. Velocities are for the γ ray of 23.87 keV. The splitting has the sign of eQVzz, for the excited level's tabulated quadrupole moment Q of −132 mb (Stone, IAEA, INDC(NDS)-0833, 2021).", "The isomer shift is against CaSnO₃ or SnO₂, from the density at the nucleus by a straight line that is fitted to the measured shifts of 27 sites. How well it ranks similar crystals hasn't been tested.", "Spin–orbit coupling is left out, which can move the gradients at and beside Sn. In our tests it moved some heavy elements' by next to nothing, and Bi's in Bi₂Se₃ by over half."], "values": {"sites": {"Sn": {"isomer_shift_mm_per_s": 2.12, "quadrupole_splitting_mm_per_s": 2.22, "Vzz_1e21_V_per_m2": -26.8, "asymmetry": 0, "Vzz_axis": "along c"}}}, "structure": {"cell": {"a": 4.041, "c": 22.721}, "sites": [["Y", "6c", 0, 0, 0.2397], ["Sn", "3a", 0, 0, 0], ["As", "3b", 0, 0, 0.5]], "relaxed_in": "r²SCAN+rVV10", "starting_structure": "a calculated one from the Alexandria database"}, "ground_state": {"method": "r²SCAN+rVV10", "program": "dft", "energy_above_hull_meV_per_atom": 92, "magnetic_order": "none"}, "notes_on_the_results": {"notes": ["By Löwdin's projections, Sn's valence shell holds 1.46 s and 3.06 p electrons, of which the p orbital along the axis of Vzz holds 1.23 electrons, and the two across it 0.92 each on average. These counts move charge from anions to cations, so they compare only between sites with like neighbours, and to about 0.03 electron. In our tests such counts followed large changes of a gradient, but not always those of about 10%. In a few test crystals an s electron was worth about +3.6 mm/s of shift, and a p electron −0.4."]}, "run_times": {"this_property": ["r²SCAN+rVV10 single point with electric field gradients, 2 runs (4 atoms): 14 s (4,000 k-points) and 27 s (10,800 k-points) on 16 vCPUs (Intel Xeon).", "r²SCAN+rVV10 single point (4 atoms, 2,646 k-points): 7 s on 16 vCPUs (AMD EPYC).", "Together these used 13 vCPU-minutes."]}}